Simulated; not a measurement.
{"formula": "La2CoRhN", "space_group": "P4/mmm", "property": "magnetic ground state among collinear orders", "method": {"name": "r²SCAN", "program": "dft", "known_error": "On metals of V to Ni other than oxides and halides in our tests, it told rightly whether a magnet has a net moment or is an antiferromagnet in 82 of 96, made strong magnets' net moments 14% too large on average, and gave moments to 13 of 22 that have no magnetic order. Its competing phases and elements may have used any of our builds. Put on one zero, their energies agreed within 0.13 meV per atom in nine of ten, but about one magnetic run in fifty ended in another state."}, "notes": ["The moments are spins alone, and a site's is that within a sphere whose radius is about 0.4 of its atom's shortest bond.", "Plain r²SCAN's moments in the antiferromagnetic metals that we tested were about right where the measured ones are large, but 1 to 2 μB too high where those are about 2 μB or less. Plain r²SCAN also gives moments, small or large, to many metals that have no magnetic order.", "r²SCAN puts the magnetic metals Cr, Fe and Co too low in energy beside many of their compounds, so this crystal's energy above the hull may be too high."], "caution": "Some of these results are doubtful; see the notes after them.", "structure": {"cell": {"a": 5.154, "c": 3.653}, "sites": [["La", "2e", 0, 0.5, 0.5], ["Co", "1a", 0, 0, 0], ["Rh", "1c", 0.5, 0.5, 0], ["N", "1b", 0, 0, 0.5]], "relaxed_in": "r²SCAN", "starting_structure": "a calculated one from the Alexandria database"}, "values": {"magnetic_order": "antiferromagnetic", "kind_of_order_is_decided_in_this_method": true, "net_moment_μB_per_formula_unit": 0.0, "site_moments_μB": {"Co": [1.54, -1.54], "N": [0.15, -0.15]}, "list_of_orders": [{"order": "the ground state's order (spins opposed in none of the Co–Co pairs at 3.65 Å and all at 5.16 Å)", "energy_meV_per_magnetic_atom": -40}, {"order": "parallel spins", "energy_meV_per_magnetic_atom": 0}, {"order": "spins opposed in half of the Co–Co pairs at 3.65 Å and half at 5.16 Å (1.2 μB on Co)", "energy_meV_per_magnetic_atom": 38}, {"order": "spins opposed in all of the Co–Co pairs at 3.65 Å and none at 5.16 Å", "energy_meV_per_magnetic_atom": 46}]}, "ground_state": {"method": "r²SCAN", "program": "dft", "energy_above_hull_meV_per_atom": 168}, "notes_on_the_results": {"notes": ["By their coarse meshes of k-points, the list's energies can be several meV off.", "Spins are parallel out to 3.65 Å, and opposed in all of the Co–Co pairs at 5.15 Å and in all at 6.32 Å. The spins form alternating (110) layers, 3.6 Å apart. The pairs that N bridges at over 140° are Co–N–Co at 3.65 Å (180°), all parallel.", "This is the lowest state found from eight collinear starts. The list's distances and energies, per Co, are from rougher runs with fewer k-points, on the structure relaxed from parallel spins. With the two compared states relaxed and with the full k-points, this state lies 39 meV per Co below parallel spins. The list leaves out further states, from +49 up."]}}